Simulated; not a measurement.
{"formula": "La2CuInS5", "space_group": "Pnma", "property": "effective masses", "method": {"name": "r²SCAN without spin–orbit coupling or phonons, as the bare bands' conductivity masses, averaged over each edge's carriers at 300 K", "program": "The DFT code and BoltzTraP2 26.3.1", "known_error": "In our tests against HSE06 with spin–orbit coupling, r²SCAN's mean masses were 8% off for the electrons of 12 semiconductors and 13% off for the holes of nine, which were mostly too light."}, "notes": ["A carrier's mass is the harmonic mean over directions.", "The distance to the next band is the least at one k-point, among the states within 0.1 eV of the edge.", "Coordinates of k are in the reciprocal axes of the conventional cell.", "The remaining notes are on the crystal's structure and ground state.", "r²SCAN puts Cu's and Ag's filled d levels too high, so such a compound's gap is typically 0.6 to 1.1 eV too narrow, and can close."], "values": {"electron_mass_mₑ": 0.71, "electron_masses_by_direction_mₑ": {"along b": 0.39, "along a": 0.83, "along c": 2.2}, "electron_density_of_states_mass_mₑ": 1.4, "effective_density_of_conduction_states_at_300_K_per_cm3": 3.9e+19, "conduction_bottom_at": "near k = (0, 0, 0.33)", "distance_to_the_next_conduction_band_eV": 0.0, "hole_mass_mₑ": 2.2, "hole_masses_by_direction_mₑ": {"along b": 0.95, "along c": 4.9, "along a": 10}, "hole_density_of_states_mass_mₑ": 2.4, "effective_density_of_valence_states_at_300_K_per_cm3": 9.4e+19, "valence_top_at": "Γ", "distance_to_the_next_valence_band_eV": 0.0}, "structure": {"cell": {"a": 11.605, "b": 3.963, "c": 16.915}, "sites": [["La", "4c", 0.0194, 0.25, 0.1784], ["La", "4c", 0.364, 0.25, 0.0925], ["Cu", "4c", 0.4134, 0.25, 0.4986], ["In", "4c", 0.3052, 0.25, 0.8609], ["S", "4c", 0.0127, 0.25, 0.694], ["S", "4c", 0.1018, 0.25, 0.9278], ["S", "4c", 0.1132, 0.25, 0.4617], ["S", "4c", 0.2594, 0.25, 0.273], ["S", "4c", 0.3182, 0.25, 0.6154]], "relaxed_in": "r²SCAN", "starting_structure": "a calculated one from the Materials Project"}, "ground_state": {"method": "r²SCAN", "program": "dft", "energy_above_hull_meV_per_atom": 0, "magnetic_order": "none"}, "run_times": {"this_property": ["r²SCAN single point with band energies, 6 runs (36 atoms, 12 k-points): from 21 s (bands at 22 k-points) to 2.5 min (bands at 320 k-points) on 16 vCPUs (AMD EPYC), summing to 8.7 min.", "r²SCAN single point with band energies (36 atoms, 12 k-points, bands at 1 k-point): 21 s on 4 vCPUs (AMD EPYC).", "BoltzTraP2, band interpolation and Boltzmann transport (36 atoms, 11 bands, 391 irreducible k-points): 7 s on 4 vCPUs (AMD EPYC).", "Together these used 2.4 vCPU-hours."]}}